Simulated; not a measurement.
{"title": "A matched pair for the selective deposition of Co: CCTBA, with aniline as the inhibitor, on Ru(0001) and on SiO₂", "precursor": "CCTBA [dicobalt hexacarbonyl tert-butylacetylene]", "inhibitor": "aniline", "co-reactant": "H₂ [hydrogen]", "series": ["Selective deposition: CCTBA [dicobalt hexacarbonyl tert-butylacetylene], after aniline, on two surfaces. The first is each member in turn, and the second is amorphous SiO₂ with 4.1 OH per nm²", "Selective deposition: each precursor, after aniline, on two surfaces. The first is bare Ru(0001), and the second is amorphous SiO₂ with 4.1 OH per nm²"], "method": "Plane-wave PAW DFT, on periodic slabs. Learned potentials quenched any glass and proposed the poses and paths, and r²SCAN+rVV10 refined the lowest, so it gives the structures, bond lengths and charges. The other functionals' energies are single points on those structures, with hybrids only where the slab has a gap. A lower pose or path may exist, and only a few sorts of first reaction were searched. On a layer those were up to three sorts at what is left of the surface, and one attack on the inhibitor.", "known_errors": "Such calculations failed our test of whether they predict a measured selectivity. A kinetic rule, which we fixed beforehand, turned their energies into a call of growth on one surface, on the other, or with no selectivity. It was right for 22 of 50 published cases (44%), where always saying “no selectivity” is right for 25. Of the 25 selective cases it got 6 and had 3 backwards, and it called 9 of the other 25 selective. Where all the functionals agreed it was right for 19 of 38. On 24 further cases it got 11, as does that same guess. This tests the slabs, the energies and that rule together, and says nothing of any one energy's accuracy. The simpler comparisons of rates that are given here weren't tested themselves, and neither they nor the methods' agreement should be read as a forecast of whether or where a film grows. Each surface is one small, ideal patch, which is taken to stay as it is. A rate is that of the most reactive site that was found, however scarce, so a face with few such sites can seem as reactive as one with many. Steps, grain boundaries, dirt, later reactions, the precursor's decomposition in the gas and the growth of nuclei are left out, so a ratio of first steps' rates isn't a film's selectivity. This method's transition states missed our check against measurements: r²SCAN+rVV10 put 18 of 19, mostly of small molecules on silicon and metals, lower against the gas than experiments do, and was off by 0.38 eV on average (76% of their mean size, or 3.7 decades in a rate at 250 °C), and rev-vdW-DF2 by 0.30 eV (59%). A second check judged r²SCAN+rVV10's mean errors by pass marks that we fixed beforehand. Its measurements are mostly of small molecules, and its desorptions mostly of weakly bound ones, near 200 K. The 55 free-energy barriers to desorption from metals were 22% off, mostly too high, which passes, but is no better than guessing one value for all (rev-vdW-DF2 was 30% off, mostly too low, and misses). Without Au and Ag r²SCAN+rVV10's error is 32%, which would miss. The 31 on bare oxides and graphite were 18% off, which passes (rev-vdW-DF2 was 29% off, and misses). The 20 prefactors of desorption were 1.5 decades off, mostly too high, which only just passes, but is no better than guessing one value for all. The 16 free-energy barriers to a first reaction on metals were 26% off, mostly too low, which misses (rev-vdW-DF2 was 26% off, mostly too low, and misses). The 14 free-energy barriers to a layer's decomposition on metals were 51% off, mostly too high, which misses, and is no better than guessing one value for all (rev-vdW-DF2 was 50% off, and misses). The worst was four times too high, in a perfect layer that left its fragments no free site, and 3 more layers gave no value. The 10 chances that a precursor reacts at a collision were 4.2 decades off, too high in 8, which misses, and is no better than guessing one value for all (rev-vdW-DF2 was 4.0 decades off, too high in 8, and misses). About half of those references are our estimates from the dose that saturates a face, whereas the calculation is for its best site. The 12 chances that H₂ or CH₄ reacts at a collision with a metal were 1.6 decades off, too high in 12, which passes (rev-vdW-DF2 was 1.0 decades off, too high in 10, and passes). The 43 full layers' densities were 27% off, which misses. On metals the outcome was right for 42 of 43 molecules that react on heating, and 18 of 27 that leave whole, which misses. Another 5 of its slowest cases hadn't ended. No rate was checked for a precursor of Mo, Ru or Hf, on a native oxide, or for any precursor on a layer. The SiO₂ slab isn't in its lowest form. The values here count from the slab as it was prepared, unless they say otherwise.", "definitions": "Energies are electronic ones, in eV, with no zero-point term. A binding energy, a top and a reaction energy count from the surface and the molecule apart, and are negative where they lie lower. A reaction's top is its highest saddle, or what stands in for one, and its products may lie higher still. Its barrier is that top above the whole molecule's bound state, as it's given. No barrier was searched between that state and the gas or a path's start, so the desorption barrier is taken as the binding's size. A reaction's values are those of the site where its path was followed, and its product may lie lower at another. A table of the fastest reaction's rates takes each method's own fastest at each temperature. But on a layer each reaction's way in from the gas was followed too, and gives the top where it's the harder step. A layer's loss counts from the intact layer, with any co-reactant apart. It's that of one of the better-held molecules, so a weaker one may go sooner, and the last ones later. A method that has no value for it is given r²SCAN+rVV10's in the fates. Those and the uptakes are a freshly dosed layer's, before any co-reactant. A star marks what is bound to the surface, and ·H a molecule or ligand that has taken up a hydrogen.", "rates": {"about": "Rates are by transition-state theory, from each named method's energies on r²SCAN+rVV10's structures, with a value for each temperature. The spread is the range of the methods' logarithms. rev-vdW-DF2 and optB88-vdW are close kin, so their agreement shows little. Gases are ideal, with their translation, rigid rotation, symmetry number and spin. Calculated vibrations are r²SCAN+rVV10's harmonic ones, of the whole molecule and of the surface's light atoms that it engages. A small imaginary one counts as real, and any under 50 cm⁻¹ is raised to that. Estimated vibrations come from a rule of ours, which turns a gas's rigid motions into soft vibrations and is fitted to calculated ones, so their prefactors are only typical ones. On 919 calculated states, most of them outside that fit, it misses the free energy's thermal part by 12% on average (about 13-fold in a rate at 280 °C), and by far more with bulky ligands, so it's shifted to match a like calculated state where there is one. For a bulky precursor that is bonded or reacting on an insulator's layer, that shift instead comes from fits of ours to how tightly its structure is held, made on about 4,000 calculated states. With each face left out in turn, they miss those states' thermal part by 5% on average (about threefold in a rate at 250 °C). They're less sure in the most crowded states, and at a top that is no saddle. On a conductor's layer the same fits are used, and are less sure, since they were made on insulators. They're corrected there by half of their mean miss on the clean face, for that precursor or else for others. Every site is taken to cover 0.2 nm², to match the calculated one, to ignore its neighbours and to trap each molecule that strikes it while it's empty. Desorption follows from that by detailed balance. “At once” marks a constant over kT/h, about 10¹³ s⁻¹, where this theory fails and no spread is given. A reaction's rate is how fast an unreacted site is converted for good, if that were its only reaction. A product can fall back until its by-product leaves, or until a further step uses it up, which is assumed to take a second. Only the time that a site spends unreacted is counted, so a rate can exceed that step's. A reaction with no barrier, whose product lies below the bound molecule, is taken straight from the gas, with no wait as that molecule, so its rate is an upper limit. A layer's group that leaves as a molecule counts as lost only once it's in the gas. An H atom that splits off an arriving molecule on a metal is assumed not to return. The rate includes the wait for a molecule, so it can't exceed the collisions, and methods that all reach that limit may still differ on the barrier. Tunnelling, other conformers and a weakly bound molecule's free gliding are left out, so the spread isn't the whole error. These are single steps on an ideal face, and not rates of growth.", "celsius": [150, 250, 350], "pressures_Pa": {"precursor": 10, "inhibitor": 100, "co-reactant": 100}}, "surfaces": {"Ru(0001)": {"is": "bare Ru(0001)", "work_function_eV": {"r²SCAN+rVV10": 5.15}}, "SiO₂": {"is": "amorphous SiO₂ with 4.1 OH per nm²", "note": "This is one patch of 1.5 nm² of one glass, whose sites differ from each other and from other patches'. It has strained small rings, and hollows about 5 Å deep.", "slab's_band_edges_from_the_vacuum_eV": {"r²SCAN+rVV10": {"highest_filled": -8.15, "lowest_empty": -1.93}, "HSE06-D3(BJ)": {"highest_filled": -9.09, "lowest_empty": -1.75}}}}, "precursor_on_the_clean_surfaces": {"Ru(0001)": {"cell": "1.01 nm², 64 atoms before the gas, 3×3 k-points and 540 eV", "doubts": ["Some of these results are doubtful; see the notes after them."], "whole_molecule": {"held_by": "15 bonds between its C and the face's Ru, 6 bonds between its Co and the face's Ru and 4 bonds between its O and the face's Ru", "shortest_distances_Å": {"its C to the face's Ru": 2.08, "its Co to the face's Ru": 2.58, "its O to the face's Ru": 2.15}, "its_most_stretched_bond": "C–Co, by 35%", "bader_charge_of_the_bound_molecule_e": -2.35, "binding_energy_eV": {"r²SCAN+rVV10": -7.26, "rev-vdW-DF2": -6.34, "optB88-vdW": -5.81, "spread": "1.45 eV (20%)"}, "vibrations": "calculated", "desorption": {"log10_prefactor_per_second_at_250_C": 23.2, "log10_rate_constant_per_second": {"r²SCAN+rVV10": [-64.7, -47.8, -36.5], "rev-vdW-DF2": [-53.6, -38.9, -29.0], "optB88-vdW": [-47.4, -33.9, -24.8], "spread": [17.3, 13.9, 11.7]}}}, "fastest_reaction_by_r²SCAN+rVV10_at_250_C": {"equation": "CCTBA → C₁₂H₉Co₂O₆* + H*, by C–H scission", "sort": "scission of one of its C–H bonds", "lengths_at_its_top_Å": {"C–H, parting": 1.61}, "bader_charge_of_the_gas's_atoms_at_its_end_e": -2.62, "reaction_energy_eV": {"r²SCAN+rVV10": -7.82, "rev-vdW-DF2": -6.85, "optB88-vdW": -6.31, "spread": "1.51 eV (19%)"}, "vibrations": "calculated", "log10_prefactor_per_second_at_250_C": 13.6}, "other_reactions": [{"equation": "CCTBA → Co₂(CO)₅(C₆H₁₀)* + CO*", "doubts": ["Some of these results are doubtful; see the notes after them."], "r²SCAN+rVV10": {"reaction_energy_eV": -7.62}, "notes_on_the_results": {"doubts": ["Another proposed path, which might be lower, came to nothing in DFT.", "In its product's settled form a further bond (Co–C) is 40% longer than in the gas, and so has all but parted.", "Its reaction energy is that of a lower form of the product, to which no way was calculated."]}}, {"equation": "CCTBA → Co₂(CO)₆* + C₆H₁₀*", "doubts": ["Some of these results are doubtful; see the notes after them."], "r²SCAN+rVV10": {"reaction_energy_eV": -7.45}, "notes_on_the_results": {"doubts": ["At 250 °C its product mostly falls back.", "One of its bonds parts where no saddle was located, so its saddle is that of another stage.", "Its saddle is very loose, or another motion's.", "In its product's settled form a further bond (Co–C) is 38% longer than in the gas, and so has all but parted.", "On its path the molecule comes near its periodic image, so the values include that contact.", "Its reaction energy is that of a lower form of the product, to which no way was calculated."]}}], "notes_on_the_results": {"doubts": ["The bound molecule has a bond far longer than in the gas (C–Co, by 35%), so it's only loosely called whole."]}}, "SiO₂": {"cell": "1.45 nm², 101 atoms before the gas, 1×1 k-points and 540 eV", "whole_molecule": {"held_by": "2 hydrogen bonds between its O and the face's H", "shortest_distances_Å": {"its O to the face's H": 2.08}, "bader_charge_of_the_bound_molecule_e": 0.0, "binding_energy_eV": {"r²SCAN+rVV10": -1.11, "rev-vdW-DF2": -0.89, "optB88-vdW": -1.36, "HSE06-D3(BJ)": -1.17, "ωB97M-V": -1.16, "spread": "0.47 eV (42%)"}, "vibrations": "calculated", "desorption": {"log10_prefactor_per_second_at_250_C": 19.5, "log10_rate_constant_per_second": {"r²SCAN+rVV10": [7.7, 9.9, 11.5], "rev-vdW-DF2": [10.2, 12.0, "at once"], "optB88-vdW": [4.7, 7.5, 9.4], "HSE06-D3(BJ)": [7.0, 9.4, 11.0], "ωB97M-V": [7.1, 9.5, 11.1], "spread": [5.5, 4.5, null]}}}, "fastest_reaction_by_r²SCAN+rVV10_at_250_C": {"equation": "CCTBA → Co₂(CO)₅(C₆H₁₀)* + CO", "doubts": ["Its top is the highest structure on the lowest way through all that DFT's search calculated, and may be no true saddle.", "Some of these results are doubtful; see the notes after them."], "sort": "loss of its CO to the gas", "lengths_at_its_top_Å": {"Co–C, parting": 3.62, "Co–O, forming": 3.87}, "reaction_energy_with_the_by_product_in_the_gas_eV": {"r²SCAN+rVV10": 0.64, "rev-vdW-DF2": 0.72, "optB88-vdW": 0.42, "HSE06-D3(BJ)": 0.54, "ωB97M-V": 0.4, "spread": "0.32 eV (50%)"}, "the_same_with_the_product_settled_to_a_lower_form_which_the_rates_do_not_use_eV": {"r²SCAN+rVV10": 0.29, "rev-vdW-DF2": 0.41, "optB88-vdW": -0.07, "HSE06-D3(BJ)": 0.12, "ωB97M-V": -0.03, "spread": "0.48 eV (166%)"}, "desorption_barrier_of_the_by_product_eV": {"r²SCAN+rVV10": 0.25, "rev-vdW-DF2": 0.21, "optB88-vdW": 0.34, "HSE06-D3(BJ)": 0.27, "ωB97M-V": 0.27, "spread": "0.13 eV (52%)"}, "vibrations": "calculated and estimated", "log10_prefactor_per_second_at_250_C": 15.2, "notes_on_the_results": {"doubts": ["An approximate top stands in for its transition state, so its rate is rough.", "Its top has no imaginary vibration among the atoms that were moved, so it's very flat, or needs more of the face to move."]}}, "other_reactions": [{"equation": "O–H* + CCTBA → O–Co₂(CO)₆(C₆H₁₀·H)*", "r²SCAN+rVV10": {"reaction_energy_eV": -0.41}, "notes_on_the_results": {"doubts": ["At 250 °C its product mostly falls back."]}}]}}, "inhibitor_on_the_clean_surfaces": {"Ru(0001)": {"cell": "1.01 nm², 64 atoms before the gas, 3×3 k-points and 510 eV", "whole_molecule": {"held_by": "3 bonds between its C and the face's Ru and 1 bond between its N and the face's Ru", "shortest_distances_Å": {"its C to the face's Ru": 2.15, "its N to the face's Ru": 2.21}, "its_most_stretched_bond": "C–C, by 4%", "bader_charge_of_the_bound_molecule_e": -0.29, "binding_energy_eV": {"r²SCAN+rVV10": -3.48, "rev-vdW-DF2": -3.03, "optB88-vdW": -2.75, "spread": "0.73 eV (21%)"}, "vibrations": "calculated", "desorption": {"log10_prefactor_per_second_at_250_C": 19.0, "log10_rate_constant_per_second": {"r²SCAN+rVV10": [-22.2, -14.3, -8.9], "rev-vdW-DF2": [-16.8, -10.0, -5.3], "optB88-vdW": [-13.5, -7.2, -3.0], "spread": [8.7, 7.1, 5.9]}}}, "fastest_reaction_by_r²SCAN+rVV10_at_250_C": {"equation": "aniline → NHPh* + H*, by N–H scission", "doubts": ["Some of these results are doubtful; see the notes after them."], "sort": "scission of its N–H bond", "lengths_at_its_top_Å": {"N–H, parting": 1.45}, "bader_charge_of_the_gas's_atoms_at_its_end_e": -1.01, "reaction_energy_eV": {"r²SCAN+rVV10": -3.47, "rev-vdW-DF2": -3.03, "optB88-vdW": -2.73, "spread": "0.74 eV (21%)"}, "vibrations": "calculated and estimated", "log10_prefactor_per_second_at_250_C": 13.3, "notes_on_the_results": {"doubts": ["By r²SCAN+rVV10 at 250 °C its H could return within a second, so its rate holds only if that H is carried off.", "Its reaction energy is that of a lower form of the product, to which no way was calculated."]}}, "other_reactions": [{"equation": "aniline → C₆H₆N* + H*, by C–H scission", "r²SCAN+rVV10": {"reaction_energy_eV": -3.14}}]}, "SiO₂": {"cell": "1.45 nm², 101 atoms before the gas, 1×1 k-points and 540 eV", "whole_molecule": {"held_by": "1 hydrogen bond between its N and the face's H", "shortest_distances_Å": {"its N to the face's H": 1.73}, "bader_charge_of_the_bound_molecule_e": 0.11, "binding_energy_eV": {"r²SCAN+rVV10": -1.13, "rev-vdW-DF2": -1.03, "optB88-vdW": -1.3, "HSE06-D3(BJ)": -1.16, "ωB97M-V": -1.17, "spread": "0.27 eV (24%)"}, "vibrations": "calculated", "desorption": {"log10_prefactor_per_second_at_250_C": 17.4, "log10_rate_constant_per_second": {"r²SCAN+rVV10": [5.1, 7.5, 9.0], "rev-vdW-DF2": [6.3, 8.5, 9.9], "optB88-vdW": [3.1, 5.8, 7.7], "HSE06-D3(BJ)": [4.7, 7.2, 8.8], "ωB97M-V": [4.7, 7.1, 8.7], "spread": [3.2, 2.7, 2.2]}}}, "fastest_reaction_by_r²SCAN+rVV10_at_250_C": {"equation": "OH* + aniline → NHPh* + H₂O", "doubts": ["Some of these results are doubtful; see the notes after them."], "sort": "condensation of its N–H with the face's O–H group", "lengths_at_its_top_Å": {"N–H, parting": 1.34, "O–H, parting": 1.34, "Si–N, forming": 1.85, "H–O, forming": 1.18}, "desorption_barrier_of_the_by_product_eV": {"r²SCAN+rVV10": 0.5, "rev-vdW-DF2": 0.38, "optB88-vdW": 0.46, "HSE06-D3(BJ)": 0.39, "ωB97M-V": 0.47, "spread": "0.12 eV (24%)"}, "vibrations": "calculated", "log10_prefactor_per_second_at_250_C": 11.8, "notes_on_the_results": {"doubts": ["An approximate top stands in for its transition state, so its rate is rough.", "Its top is a saddle that a separate search of ours found, and wasn't converged again here."]}}, "other_reactions": [{"equation": "aniline → NHPh* + H*, by N–H scission, opening one of the face's Si–O bonds", "r²SCAN+rVV10": {"reaction_energy_eV": -0.46}, "notes_on_the_results": {"doubts": ["At 250 °C its product mostly falls back."]}}]}}, "inhibitor_layers": {"Ru(0001)": {"form": "a layer of C₆H₆N from aniline, held by N–Ru and C–Ru bonds (aniline → C₆H₆N* + ½ H₂)", "molecules_in_the_cell": 3, "molecules_per_nm2": 1.9, "height_Å": 2.6, "bonds_to_the_face": {"N–Ru": {"for_each_molecule": 1.0, "mean_Å": 2.14}, "C–Ru": {"for_each_molecule": 4.7, "mean_Å": 2.28}}, "share_of_the_face_hidden_from_above": 0.74, "widest_opening_from_above_Å": 3.6, "widest_opening_with_one_missing_Å": 6.8, "energy_of_adding_the_first_eV": {"r²SCAN+rVV10": -2.85, "rev-vdW-DF2": -2.47, "optB88-vdW": -2.26, "spread": "0.59 eV (21%)"}, "loss_by_H₂": {"equation": "C₆H₆N* + H₂ → aniline + H*", "doubts": ["Some of these results are doubtful; see the notes after them."], "note": "In r²SCAN+rVV10 its top is crossed far faster than this, and the rate is set by the escape of what leaves.", "reaction_energy_with_the_by_product_adsorbed_eV": {"rev-vdW-DF2": -0.86, "optB88-vdW": -0.77}, "reaction_energy_with_the_by_product_in_the_gas_eV": {"r²SCAN+rVV10": 1.84, "rev-vdW-DF2": 1.58, "optB88-vdW": 1.45, "spread": "0.39 eV (21%)"}, "vibrations": "calculated", "log10_rate_per_molecule_per_second": {"r²SCAN+rVV10": [-14.5, -9.3, -6.3], "rev-vdW-DF2": [-10.7, -6.8, -4.2], "optB88-vdW": [-9.2, -5.6, -3.2], "spread": [5.3, 3.7, 3.1]}, "notes_on_the_results": {"doubts": ["The layer is crowded, in that its weakest molecule gains 0.5 eV less than a lone one in r²SCAN+rVV10. Any one molecule's loss can relieve that, so a fast loss may only thin the layer."]}}}, "SiO₂": {"form": "a layer of C₆H₆N from aniline, held by N–Si bonds, in place of some of the face's OH (aniline + OH* → C₆H₆N* + H₂O)", "molecules_in_the_cell": 5, "molecules_per_nm2": 3.4, "height_Å": 3.9, "bonds_to_the_face": {"N–Si": {"mean_Å": 1.7}}, "hydrogen_bonds": {"the face's O–H to its N": {"for_each_molecule": 0.2, "mean_Å": 1.78}, "its N–H to the face's O": {"for_each_molecule": 0.2, "mean_Å": 2.17}}, "share_of_the_face_hidden_from_above": 0.81, "widest_opening_from_above_Å": 3.2, "widest_opening_with_one_missing_Å": 4.3, "energy_of_adding_the_first_eV": {"r²SCAN+rVV10": 0.11, "rev-vdW-DF2": 0.12, "optB88-vdW": -0.07, "HSE06-D3(BJ)": -0.05, "ωB97M-V": 0.0, "spread": "0.19 eV (173%)"}, "notes_on_the_results": {"doubts": ["By r²SCAN+rVV10 this form wouldn't be taken up in 100 s at 100 Pa and then stay for a second, between 100 and 300 °C, so the layer may not form.", "At 200 °C, with the inhibitor at 100 Pa and what it gives off at 0.1 Pa, this layer's free energy is about 0.4 eV a cell above that of a layer of 1 molecule, by r²SCAN+rVV10 and a lone molecule's thermal terms. So it would fill only with more of the inhibitor, or less of that gas."]}}}, "precursor_on_a_full_layer": {"Ru(0001)": {"not_searched": ["The clean face's reaction CCTBA → Co₂(CO)₆* + C₆H₁₀* wasn't searched here."], "whole_molecule": {"held_by": "no bond or hydrogen bond, going by distances", "shortest_distances_Å": {"its O to an inhibitor's H": 2.38}, "height_of_its_Co_above_the_undisturbed_layer's_highest_heavy_atom_Å": 3.2, "bader_charge_of_the_bound_molecule_e": -0.09, "binding_energy_eV": {"r²SCAN+rVV10": -1.17, "rev-vdW-DF2": -0.96, "optB88-vdW": -1.29, "spread": "0.33 eV (28%)"}, "vibrations": "estimated", "desorption": {"log10_prefactor_per_second_at_250_C": 18.9, "log10_rate_constant_per_second": {"r²SCAN+rVV10": [6.3, 8.7, 10.3], "rev-vdW-DF2": [8.8, 10.8, 12.1], "optB88-vdW": [4.9, 7.6, 9.4], "spread": [3.9, 3.2, 2.7]}}}, "other_reactions": [{"doubts": ["Some of these results are doubtful; see the notes after them."], "r²SCAN+rVV10": {"reaction_energy_eV": -4.86}, "notes_on_the_results": {"doubts": ["Its top is a constrained structure, and no saddle.", "Its top is a structure with the whole precursor held where its way in between the inhibitors was hardest in the learned potential. That top, and so the barrier, are those of getting in between the inhibitors, and not of the change in bonds.", "The search moved inhibitors by up to 3.3 Å across the face, and the energies include that. No barrier to those moves was calculated, so the layer may block more than this shows.", "Other bonds changed too, or an inhibitor was pushed up, and the energies include that."]}}, {"equation": "[C₆H₆N]* + CCTBA → [C₆H₆N]Co₂(CO)₅(C₆H₁₀)* + CO, where the inhibitor's group is in square brackets", "doubts": ["Some of these results are doubtful; see the notes after them."], "r²SCAN+rVV10": {"reaction_energy_with_the_by_product_in_the_gas_eV": 0.63}, "notes_on_the_results": {"doubts": ["No barrier was found.", "At 250 °C its product mostly falls back.", "That nothing hinders its way from the gas is the learned potential's finding alone."]}}]}, "SiO₂": "It wasn't calculated, since this layer isn't shown to stay at any of these temperatures, by any of the methods."}, "precursor_on_a_layer_with_one_molecule_missing": {"Ru(0001)": {"not_searched": ["No further reaction was searched, since in the learned potential the precursor reacts freely with the face itself."], "whole_molecule": {"held_by": "bonding of its C to the face's Ru, bonding of its Co to the face's Ru, bonding of its H to the face's Ru and bonding of its O to the face's Ru", "shortest_distances_Å": {"its C to the face's Ru": 2.06}, "height_of_its_Co_above_the_undisturbed_layer's_highest_heavy_atom_Å": 0.1, "bader_charge_of_the_bound_molecule_e": -2.63, "binding_energy_eV": {"r²SCAN+rVV10": -7.54, "rev-vdW-DF2": -6.54, "optB88-vdW": -6.06, "spread": "1.48 eV (20%)"}, "vibrations": "estimated", "desorption": {"log10_prefactor_per_second_at_250_C": 23.4, "log10_rate_constant_per_second": {"r²SCAN+rVV10": [-66.6, -49.4, -37.7], "rev-vdW-DF2": [-54.7, -39.7, -29.6], "optB88-vdW": [-48.9, -35.0, -25.7], "spread": [17.7, 14.4, 12.0]}}}, "fastest_reaction_by_r²SCAN+rVV10_at_250_C": {"equation": "CCTBA → C₁₂H₉Co₂O₆* + H*, by C–H scission", "sort": "scission of one of its C–H bonds", "lengths_at_its_top_Å": {"C–H, parting": 1.53}, "reaction_energy_eV": {"r²SCAN+rVV10": -8.15, "rev-vdW-DF2": -7.11, "optB88-vdW": -6.62, "spread": "1.53 eV (19%)"}, "vibrations": "estimated", "log10_prefactor_per_second_at_250_C": 13.0}, "other_reactions": [{"equation": "CCTBA → its products* (Co–C parted)", "doubts": ["Some of these results are doubtful; see the notes after them."], "r²SCAN+rVV10": {"reaction_energy_eV": -6.44}, "notes_on_the_results": {"doubts": ["No barrier was found.", "At 250 °C its product mostly falls back.", "That nothing hinders its way from the gas is the learned potential's finding alone."]}}]}, "SiO₂": "It wasn't calculated, since this layer isn't shown to stay at any of these temperatures, by any of the methods."}, "comparison": {"about": "These are calculated steps on ideal slabs, and no forecast of whether or where a film grows, even where the methods agree. A rule that we built on such steps called 22 of 50 published cases of selective deposition rightly (44%), where always saying “no selectivity” gets 25. What follows comes from the same states as the rates above. The precursor's uptake is how often an empty site gains it for at least a second. Where the bound molecule stays that long, every collision is assumed to count, less any that a calculated saddle before that state turns back. Otherwise it's the collisions times the chance of its likeliest reaction that leaves its central atom there. It has a range where a product can fall back or carry that atom off, or where the whole molecule, if it ignored its neighbours, would fill most sites but leaves within a second, as the further step that uses that state up takes a second or no time. Where r²SCAN+rVV10 has a by-product leave within that second, its calculated exit is the further step, and gives no range. By our own criterion the inhibitor stays where a lone molecule takes the layer's form within 100 s at 100 Pa, and then can't return to the gas within a second. A form that loses an H to a metal, or an acidic one to a bare metallic nitride's N or a metal's adsorbed O (whose hop to the metal is assumed), stays instead unless it's over 0.2 eV uphill in free energy, with that H adsorbed or gone as H₂ at 0.1 Pa, and always where we lack the H's energy. The layer is then taken to be complete, unless heat removes one of its molecules, or takes one over the top of a scission on a metal (other than a β hydrogen's), within a second, which may only thin it, and the precursor then has no rate. Nor has it where a form that wouldn't last crosses such a top, or loses one of two fragments other than H, sooner than it returns to the gas. Otherwise, where no form stays the surface is taken to be clean, though a few molecules may still break there, and where only another form does, whose layer wasn't calculated, the precursor has no rate. A layer is full by our own cut-off on what a further molecule gains, and a missing molecule's site is as it was before the inhibitor came. Further bonds, cross-links and reactions of a molecule's leftover ligands are left out, and only a few sorts of loss were searched. A form that has given off a by-product is assumed not to return, though on a hydroxylated oxide it might, by taking a neighbouring OH's proton.", "the_inhibitor's_fate": {"Ru(0001)": {"note": "These leave out its decomposition, which has no calculated rate.", "r²SCAN+rVV10": ["stays unless it decomposes", "stays unless it decomposes", "stays unless it decomposes"], "rev-vdW-DF2": ["stays unless it decomposes", "stays unless it decomposes", "stays unless it decomposes"], "optB88-vdW": ["stays unless it decomposes", "stays unless it decomposes", "stays unless it decomposes"]}, "SiO₂": {"r²SCAN+rVV10": ["reacts too slowly to stay", "reacts too slowly to stay", "reacts too slowly to stay"], "rev-vdW-DF2": ["reacts too slowly to stay", "reacts too slowly to stay", "reacts too slowly to stay"], "optB88-vdW": ["reacts too slowly to stay", "reacts too slowly to stay", "reacts too slowly to stay"], "HSE06-D3(BJ)": ["reacts too slowly to stay", "reacts too slowly to stay", "reacts too slowly to stay"], "ωB97M-V": ["reacts too slowly to stay", "reacts too slowly to stay", "reacts too slowly to stay"]}}, "log10_of_the_precursor's_uptake_on_Ru(0001)_over_that_on_SiO₂": {"without the inhibitor": {"r²SCAN+rVV10": ["12.2 to 13.6", 11.8, 10.6], "rev-vdW-DF2": [13.5, 11.7, 10.5], "optB88-vdW": [8.5, 7.7, 7.2], "spread": [5.1, 4.1, 3.4]}}, "at_250_C": {"the inhibitor": "By r²SCAN+rVV10, on Ru(0001) the inhibitor stays unless it decomposes, and on SiO₂ it reacts too slowly to stay. On Ru(0001) one more molecule would still lower the free energy, by about 0.2 eV, so a real layer may be denser, and may block better. On Ru(0001) no rate is given for the layer's loss by heat. On SiO₂ the inhibitor would react in about 10^4.9 s, so a longer dose or a slightly lower barrier would leave some of it. On SiO₂ the inhibitor's own barrier is rough, as its top is no saddle.", "without the inhibitor": "By r²SCAN+rVV10, on Ru(0001) the precursor binds by 7.3 eV and stays, and is assumed to be taken up at every collision, which is an upper limit, as any barrier on its way in is left out. On Ru(0001) its bound state already has a bond far longer than in the gas, and so is partly reacted. On SiO₂ the precursor is taken up by reacting (CCTBA → Co₂(CO)₅(C₆H₁₀)* + CO), at very roughly 10^-8 s⁻¹. On SiO₂ the top is approximate, so the rate is rough. Its calculated uptake is at least tenfold faster on Ru(0001) by all 3 methods."}}, "run_times": {"about": "Measured hours of all the calculations that this pair draws on, most of which other records share. A card is a GPU.", "programs": ["dft", "dft", "PET-MAD-S 1.6.0", "dft-python", "simple-dftd3 1.7"], "r²SCAN+rVV10": {"core_hours": 1975.17}, "rev-vdW-DF2": {"core_hours": 278.28}, "optB88-vdW": {"core_hours": 260.58}, "HSE06-D3(BJ)": {"core_hours": 47.76, "card_hours": 0.09}, "ωB97M-V": {"core_hours": 233.0, "card_hours": 0.17}, "searches, and other runs": {"core_hours": 706.4, "card_hours": 0.27}}}